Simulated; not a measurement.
{"material": "W(110) on BaO(001) (rock salt structure)", "family": "metal films on oxides and halides", "design": {"metal": "W(110)", "substrate": "BaO(001)"}, "interface": "W(110) on BaO(001) (rock salt structure)", "metal_structure": "bcc", "model": "A clean film on a clean face, at 0 K. It is strained to a common cell with at least six of its atoms to a layer, and never to a smaller one or a multiple of that, even where the two lattices match, so it usually meets the face at many different sites. The work of adhesion is the work to part them, or twice the metal's surface energy if that is less. The contact angle follows from it by the Young–Dupré equation.", "method": "r²SCAN+rVV10 with PAW at 450 eV, in the DFT code. The learned potential PET-MAD searched for the face's reconstruction and the film's placing, and DFT relaxed the lowest that it found, with the ceramic's lower half held and the film's outer layers rigid. There is no dipole correction. Each material's crystal and surface energy, and an insulator's band edges, were calculated once beforehand, and aren't among this design's timed runs.", "check_against_measurements": {"summary": "The work of adhesion was compared with published wetting, mostly read at second hand (Harding 1970, Ogino 1973, Li 1992, Gladkikh 2015, and others). Nearly all is of liquid drops, whose works were divided by 0.78, the median ratio of the liquids' measured tensions to the calculated surface energies. On 46 pairs, changes were 0.73 J/m² off, against 0.84 for predicting none, but changes of substrate alone were no better than predicting none, and Fe, Co and Ni on silica came out about 1 J/m² too low. So the least change is supported only for a change of metal. A single contact angle, fitted to all pairs, does better, at 0.60. Pairs that reacted in the laboratory were left out, though some are allowed here, such as Ti on MgO. The angle was not scored, and the height and the barrier are unchecked. Three pairs that were found later, on Y₂O₃ and BaTiO₃, were missed by 0.4 to 0.6 J/m², and leave those figures nearly as they are. Only 16 of the listed crystals were compared, so the rest are unchecked, as are films of Sb, Bi and compounds.", "properties": {"work of adhesion": {"bar": "missed, with an error in a change of 0.73 J/m² where at most 0.45 was allowed, and 73% of signs right where 80% were needed", "least_change_taken_as_resolved": "0.8 J/m²"}}, "failed": {"a work of adhesion's change between two substrates": "an error in a change of 0.68 J/m², against a bar of 0.45 and 0.60 for predicting no change"}}, "warnings": ["A barrier below about 1 eV may be no barrier at all, since r²SCAN's Fermi level stops near its own conduction edge, which lies up to 0.8 eV below HSE06's."], "work_of_adhesion_J_per_m2": 1.4, "work_to_part_J_per_m2": 1.4, "work_to_part_before_sides_relax_J_per_m2": 3.14, "work_to_part_by_PET_MAD_J_per_m2": 1.06, "given_back_as_sides_relax_J_per_m2": {"film": 0.77, "ceramic": 0.97}, "contact_angle_degrees": 130, "metal_surface_energy_J_per_m2": 3.91, "ceramic_surface_energy_mean_of_both_faces_J_per_m2": 0.56, "first_layer_above_highest_ceramic_atom_angstrom": 2.38, "first_layer_to_nearest_ceramic_atom": {"W–Ba": {"least_angstrom": 3.35, "mean_angstrom": 3.59, "film_atoms": 9, "film_atoms_near_the_least": 6, "near_means_within_angstrom": 0.35}, "W–O": {"least_angstrom": 1.88, "mean_angstrom": 3.35, "film_atoms": 9, "film_atoms_near_the_least": 2, "near_means_within_angstrom": 0.35}}, "in_the_top_angstrom_of_a_cell_of_the_bare_face": "1 Ba and 1 O", "area_angstrom2": 60.9, "film_principal_strains": [0.0077, -0.0499], "angle_as_laid_between_film_shortest_in_plane_bond_and_face_shortest_repeat_degrees": 0.0, "k_mesh": [3, 3, 1], "electron_barrier_with_HSE06_edges_eV": 0.55, "ceramic_HSE06_gap_on_its_mesh_eV": 3.27, "barrier_range_over_the_middle_atoms_eV": 1.14, "barrier_definition": "The bulk's HSE06 conduction edge, lined up on the electrostatic potential at the slab's middle atoms, less the slab's r²SCAN+rVV10 Fermi level. The range is the span of those atoms' line-ups. That span is between single sites of a thin, relaxed slab, and isn't the mean's error. In 173 test designs the innermost atoms alone moved the mean by at most about 0.25 eV.", "bulk_HSE06_and_r2SCAN_edges_seconds_on_16_CPUs": 16, "structure_relaxed_by_PET_MAD": {"cell_angstrom": [[7.803, 0.0, 0.0], [0.0, 7.803, 0.0], [0.0, 0.0, 26.751]], "elements": ["Ba", "Ba", "Ba", "Ba", "O", "O", "O", "O", "Ba", "Ba", "Ba", "Ba", "O", "O", "O", "O", "Ba", "Ba", "Ba", "Ba", "O", "O", "O", "O", "W", "W", "W", "W", "W", "W", "W", "W", "W", "W", "W", "W", "W", "W", "W", "W", "W", "W", "W", "W", "W", "W", "W", "W", "W", "W", "W", "W", "W", "W", "W", "W", "W", "W", "W", "W"], "positions_angstrom": [[1.949, 1.947, 5.5], [1.949, 5.848, 5.5], [5.851, 1.947, 5.5], [5.851, 5.848, 5.5], [7.777, 3.886, 5.596], [7.777, 7.787, 5.596], [3.875, 3.886, 5.596], [3.875, 7.787, 5.596], [0.0, 0.0, 8.231], [0.0, 3.902, 8.231], [3.902, 0.0, 8.231], [3.902, 3.902, 8.231], [1.951, 1.951, 8.231], [1.951, 5.852, 8.231], [5.852, 1.951, 8.231], [5.852, 5.852, 8.231], [1.744, 1.985, 11.203], [1.755, 5.863, 11.33], [6.077, 1.936, 11.209], [6.006, 5.831, 11.286], [-0.041, 4.04, 10.828], [0.024, -0.075, 10.834], [3.926, 3.619, 11.921], [3.888, 0.513, 11.965], [9.105, 7.724, 14.572], [6.495, 6.842, 14.567], [11.733, 5.96, 14.588], [9.163, 10.299, 14.535], [6.488, 9.452, 14.543], [11.714, 8.474, 13.827], [9.16, 5.101, 14.578], [6.549, 12.025, 14.556], [11.726, 11.267, 13.78], [10.437, 6.857, 16.754], [7.821, 5.971, 16.774], [5.21, 5.086, 16.752], [10.45, 9.454, 16.698], [7.82, 8.576, 16.765], [5.211, 7.716, 16.741], [10.435, 12.028, 16.746], [7.824, 11.171, 16.764], [5.191, 10.291, 16.693], [9.122, 7.704, 19.016], [6.521, 6.837, 19.016], [11.723, 5.97, 19.016], [9.122, 10.305, 19.016], [6.521, 9.438, 19.016], [11.723, 8.571, 19.016], [9.122, 5.102, 19.016], [6.521, 12.039, 19.016], [11.723, 11.172, 19.016], [10.423, 6.836, 21.251], [7.822, 5.97, 21.251], [5.221, 5.102, 21.251], [10.423, 9.438, 21.251], [7.822, 8.571, 21.251], [5.221, 7.704, 21.251], [10.423, 12.039, 21.251], [7.822, 11.172, 21.251], [5.221, 10.305, 21.251]]}, "structure_relaxed_by_DFT": {"cell_angstrom": [[7.803, 0.0, 0.0], [0.0, 7.803, 0.0], [0.0, 0.0, 26.751]], "elements": ["Ba", "Ba", "Ba", "Ba", "O", "O", "O", "O", "Ba", "Ba", "Ba", "Ba", "O", "O", "O", "O", "Ba", "Ba", "Ba", "Ba", "O", "O", "O", "O", "W", "W", "W", "W", "W", "W", "W", "W", "W", "W", "W", "W", "W", "W", "W", "W", "W", "W", "W", "W", "W", "W", "W", "W", "W", "W", "W", "W", "W", "W", "W", "W", "W", "W", "W", "W"], "positions_angstrom": [[1.949, 1.947, 5.5], [1.949, 5.848, 5.5], [5.851, 1.947, 5.5], [5.851, 5.848, 5.5], [7.777, 3.886, 5.596], [7.777, 7.787, 5.596], [3.875, 3.886, 5.596], [3.875, 7.787, 5.596], [0.0, 0.0, 8.231], [0.0, 3.902, 8.231], [3.902, 0.0, 8.231], [3.902, 3.902, 8.231], [1.951, 1.951, 8.231], [1.951, 5.852, 8.231], [5.852, 1.951, 8.231], [5.852, 5.852, 8.231], [1.74, 1.987, 11.201], [1.758, 5.848, 11.238], [6.08, 1.948, 11.2], [5.987, 5.863, 11.212], [-0.075, 4.06, 10.776], [0.052, -0.104, 10.782], [3.944, 3.586, 11.943], [3.882, 0.502, 11.979], [9.106, 7.708, 14.509], [6.506, 6.818, 14.508], [11.726, 5.946, 14.539], [9.132, 10.295, 14.5], [6.51, 9.418, 14.502], [11.733, 8.478, 13.853], [9.142, 5.088, 14.515], [6.542, 12.004, 14.498], [11.711, 11.229, 13.815], [10.433, 6.839, 16.685], [7.82, 5.954, 16.703], [5.211, 5.07, 16.684], [10.457, 9.436, 16.637], [7.824, 8.556, 16.696], [5.213, 7.696, 16.678], [10.43, 12.016, 16.68], [7.816, 11.157, 16.696], [5.184, 10.277, 16.634], [9.121, 7.689, 18.954], [6.52, 6.822, 18.954], [11.722, 5.955, 18.954], [9.121, 10.29, 18.954], [6.52, 9.423, 18.954], [11.722, 8.556, 18.954], [9.121, 5.088, 18.954], [6.52, 12.024, 18.954], [11.722, 11.157, 18.954], [10.422, 6.822, 21.189], [7.821, 5.955, 21.189], [5.22, 5.088, 21.189], [10.422, 9.423, 21.189], [7.821, 8.556, 21.189], [5.22, 7.689, 21.189], [10.422, 12.024, 21.189], [7.821, 11.157, 21.189], [5.22, 10.29, 21.189]]}, "notes_on_the_results": {"warnings": ["The ceramic's top, from which the height is taken, is at its highest O, and 1.03 Å above the bare face's. Of the atoms in its outer 1 Å, 2 of 4 O have risen by 1.08 to 1.12 Å and 4 of 4 Ba have risen by 0.25 to 0.28 Å. The rest have kept their heights within 0.1 Å.", "The ceramic itself would cleave for less than the work of adhesion, at 1.12 J/m²."]}, "run_times": ["search of a film's placings with PET-MAD (60 atoms): 52 s on 16 vCPUs (AMD EPYC).", "r²SCAN+rVV10 relaxation of a slab, 5 runs (24 to 60 atoms): 16 to 558 s each on 16 vCPUs (AMD EPYC, Intel Xeon).", "r²SCAN+rVV10 levels of a slab (60 atoms): 24 s on 16 vCPUs (AMD EPYC)."]}